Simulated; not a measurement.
{"formula": "Mg2ZnO3", "space_group": "P-3m1", "property": "point defect", "of": {"defect": "Er on Zn's site"}, "method": {"name": "HSE06 supercell at one k-point, with the atoms held where r²SCAN left them after a search in PBEsol, and corrected for its size, with the 4f electrons of Er held in the core, as many as Er³⁺ has", "program": "VASP 6.6.1, with our DFT code for the band gap and the permittivities, and pydefect 0.10.1 for the correction", "known_error": "This sort of defect wasn't checked systematically, but donors' levels deeper than 0.1 eV were 0.3 eV from measured ones on average, and anion vacancies' 0.5 eV; any level at which the 4f shell of Er gains or loses an electron is missing, and so is any charge that needs one."}, "notes": ["Charges from +1 to −1 were calculated, in a supercell of 96 atoms whose images lie 10.4 Å apart. There, at one mean-value k-point, away from Γ, VASP relaxed ten defect structures with PBEsol, and then, with r²SCAN, the best at each charge that the defect held. A relaxation stops, often at its first step in the second functional, once it is predicted to gain under 4 meV more in the first or 8 meV in the second, and that gain is counted. One that runs out of steps may have up to 50 meV left. The size correction (after Kumagai and Oba) uses a static permittivity of 12.3 to 14.2 by axis.", "Only the nearest neighbours are listed, so longer bonds may be left out.", "The remaining notes are on the crystal's structure and ground state.", "The gap in r²SCAN is typically 20 to 30% too narrow, by our tests."], "caution": "Some of these results are doubtful; see the notes after them.", "values": {"host_band_gap_eV": 4.97, "stable_charges": [1, 0], "transition_levels": [{"charges": "+1/0", "above_valence_band_eV": 4.94, "below_conduction_band_eV": 0.03, "kind": "shallow donor"}]}, "structure": {"cell": {"a": 2.991, "c": 7.307}, "sites": [["Mg", "2d", "1/3", "2/3", 0.3341], ["Zn", "1a", 0, 0, 0], ["O", "1b", 0, 0, 0.5], ["O", "2d", "1/3", "2/3", 0.8283]], "relaxed_in": "r²SCAN", "starting_structure": "a calculated one from the Materials Project"}, "ground_state": {"method": "r²SCAN", "program": "our DFT code", "energy_above_hull_meV_per_atom": 34, "magnetic_order": "none"}, "notes_on_the_results": {"notes": ["VASP then ran HSE06 on two of the defect's structures and on the perfect cell, with the atoms held. Those are the states that were stable in r²SCAN or might become so, and the hybrid hasn't tested any other charge. The valence-band top is the perfect cell's highest level, moved by r²SCAN's step from its k-point to the true top, and the gap of 5.0 eV is HSE06's by our DFT code.", "As the Fermi level rises through the gap, the defect's charge goes from +1 to 0. (+1/0) is shallow: no deeper state of its electron was found, and a hydrogen-like model with a calculated band mass of 0.34 free-electron masses binds it by roughly 0.025 eV. No negative state was found to be stable in the gap.", "Counting from the valence-band top, the study from r²SCAN's energies, in the same gap, has (+1/0) shallow, about 0.025 eV from the conduction-band bottom by a hydrogen-like model.", "At a charge of +1, it has 6 O at 2.19 Å, where Zn had 6 O at 2.13 Å.", "In HSE06 some of the charge is in a band at a charge of 0, so that state is left out.", "The 4f electrons of Er are held in the core, so any band edge, level or trapping that they would bring is left out. At a charge of −1 the extra electrons spread widely from each of the search's usual starting structures that settled in PBEsol, whose conduction band lies too low. So three distorted starting structures were relaxed again at a k-point where that band lies 0.61 eV higher. The lowest structure that kept those electrons localised was relaxed in r²SCAN at the usual k-point, and kept them there too.", "These further numbers aren't settled. A state at a charge of 0 isn't counted, since some of the charge is in a band. If it is counted, then by HSE06's own states, at +1 and 0, (+1/0) lies 0.40 eV inside the conduction band. The energy of so spread an electron depends on the cell. At its one k-point, the perfect crystal's lowest empty level lies 0.68 eV above the conduction-band bottom, and the electron gains up to 0.14 eV by exchange with itself.", "A shallow level's depth isn't the hybrid's own, since the model takes its mass and permittivity from the study in r²SCAN. HSE06 often makes so wide a gap too narrow, by a few tenths of an eV or, in the widest, by over 2 eV, so levels may lie further from one edge or both than is given, and one just inside the true gap may be missed.", "The remaining notes are on the crystal's structure and ground state.", "Learned potentials relaxed some other structures of this formula and put them higher, and DFT didn't calculate them, so one may still be lower."]}, "run_times": {"this_property": ["Our DFT code, r²SCAN single point (6 atoms, 243 k-points): 3 s on 4 vCPUs (AMD EPYC 9R45).", "Our DFT code, HSE06 single point with band energies (6 atoms, 147 k-points, bands at 3 k-points): 15 s on 16 vCPUs (AMD EPYC).", "Our DFT code, r²SCAN single point with band energies (6 atoms, 400 k-points, bands at 4 k-points): 3 s on 4 vCPUs (AMD EPYC 9R45).", "Our DFT code, r²SCAN DFPT Γ-point phonons, permittivity and Born charges with their ground state (6 atoms, 243 k-points, further k-points of its own for the field's response): 12 s on 4 vCPUs (AMD EPYC 9R45).", "pydefect, finite-size charge corrections, 14 runs: 2 to 4 s each on 4 vCPUs (AMD EPYC), summing to 34 s.", "Its runs, timed or not, include those on the perfect crystal, and the semilocal search for the defect's structures."]}}